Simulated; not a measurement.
{"formula": "La2Hf2O7", "space_group": "P2_1", "property": "spin–orbit splittings at the band edges", "method": {"name": "r²SCAN with spin–orbit coupling", "program": "dft", "known_error": "In our tests on 11 semiconductors with no atom heavier than tellurium, r²SCAN's split-off energies were typically 5% under the measured ones (in Carrier and Wei, arXiv:cond-mat/0403409), while its gaps are usually too narrow, and its spin splittings have had only one test against measurement (Sakano et al., arXiv:1205.3005)."}, "notes": ["The bands, and so the gap, were made self-consistent with spin–orbit coupling, with no atom moved.", "Coordinates of k are in the reciprocal axes of the conventional cell.", "The remaining notes are on the crystal's structure and ground state.", "The gap in r²SCAN is typically 20 to 30% too narrow, by our tests."], "structure": {"cell": {"a": 8.038, "b": 5.726, "c": 13.765, "beta": 98.4}, "sites": [["La", "2a", 0.1425, 0, 0.069], ["La", "2a", 0.2278, 0.4459, 0.4052], ["La", "2a", 0.2815, 0.9353, 0.6204], ["La", "2a", 0.3566, 0.441, 0.9014], ["Hf", "2a", 0.0294, 0.4462, 0.6141], ["Hf", "2a", 0.0769, 0.9481, 0.8173], ["Hf", "2a", 0.4163, 0.4544, 0.1792], ["Hf", "2a", 0.4729, 0.9464, 0.3836], ["O", "2a", 0.0165, 0.1322, 0.6816], ["O", "2a", 0.0485, 0.7262, 0.5167], ["O", "2a", 0.0852, 0.2183, 0.9137], ["O", "2a", 0.1184, 0.6634, 0.7219], ["O", "2a", 0.1283, 0.7259, 0.9295], ["O", "2a", 0.1753, 0.3622, 0.1986], ["O", "2a", 0.2245, 0.0196, 0.3953], ["O", "2a", 0.2712, 0.3574, 0.5849], ["O", "2a", 0.3255, 0.0446, 0.802], ["O", "2a", 0.3774, 0.7514, 0.1067], ["O", "2a", 0.4078, 0.2444, 0.0595], ["O", "2a", 0.4293, 0.6257, 0.3206], ["O", "2a", 0.461, 0.7261, 0.5182], ["O", "2a", 0.4924, 0.6596, 0.7255]], "relaxed_in": "r²SCAN", "starting_structure": "a calculated one from the Materials Project"}, "values": {"r²SCAN_gap_without_the_coupling_eV": 4.83, "r²SCAN_gap_with_the_coupling_eV": 4.8, "valence_top_at": "near k = (0, 0.17, 0)", "conduction_bottom_at": "Γ", "valence_spin_splitting_meV": 8, "conduction_spin_splitting_meV": 0, "conduction_spin_splitting_coefficient_α_eV_Å": 0.07}, "measured": ["Measured on La2Hf2O7 (Fd-3m): band gap 5.6 eV (film, photoconductivity).", "Measured on La2Hf2O7 (amorphous): optical gap 5.43 eV (film, indirect, annealed at 850 C, transmittance Tauc plot)."], "ground_state": {"method": "r²SCAN", "program": "dft", "energy_above_hull_meV_per_atom": 40, "magnetic_order": "none"}, "notes_on_the_results": {"notes": ["Without the coupling, neither edge is a threefold level that lies clear of the other bands, so no split-off energy is given.", "Spins at the valence edge: the band's two branches lie 8.0 meV apart. The edge lies 0.183 Å⁻¹ from Γ, where time reversal makes them meet, and 23 meV higher than the band there. That is more than the splitting, so the edge has been moved by something else, and no linear coefficient describes it. Close to Γ the band's branches part by 2αk, with α of 0.14 eV Å roughly along [3 0 2] and next to nothing across it, which doesn't count as the edge's.", "Spins at the conduction edge: the band's two branches lie within 1 meV of each other. Near Γ they part by 2αk, with a linear coefficient α of 0.07 eV Å along [1 0 0] and next to nothing across it. The spins keep mostly to one axis, roughly along [2 0 3]. Their component along it makes up 99% of their squared length, with each direction of k weighted by its splitting squared. Rashba's pattern makes up 35% of the spins' squared length, with the same weights.", "The remaining notes are on the crystal's structure and ground state.", "The crystal lies 40 meV per atom above another structure of this formula, one from the Materials Project in space group Fd-3m."]}, "run_times": {"this_property": ["r²SCAN+SOC single point with band energies (44 atoms, 18 k-points, with a search for the band edges over many further k-points): 8.0 min on 16 vCPUs (AMD EPYC)."]}}